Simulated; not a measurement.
{"material": "Y5Ge3C", "space_group": "P6_3/mcm (193)", "method": "Plane-wave PAW DFT in our DFT code, on a perfect, fully ordered crystal, which may really be disordered, or stable only at another pressure or temperature. The main method, r²SCAN, relaxed it at 0 K within its space group, and searched its primitive cell for a lower electronic or magnetic state. Its Fermi surface is in r²SCAN, PBEsol, LAK (the meta-GGA of Lebeda, Aschebrock and Kümmel), HSE06 and r²SCAN with spin–orbit coupling, all from that structure and any moments, with no further search. Spin–orbit coupling is left out unless it's named. The interpolated bands were cut into sheets at a row of energies, for a thermal mean at 295 K, and Chambers's formula was summed over the electrons' semiclassical orbits on them, without magnetic breakdown. Except in any section on phonons, the scattering isn't calculated. Every state is assumed to have either the same mean free path λ or the same relaxation time, whose size then cancels from the weak-field Hall coefficient. In r²SCAN, PBEsol, LAK, HSE06 and r²SCAN with spin–orbit coupling the sheets are the program's coarser ones, since the run with the usual ones failed. The Hall tensors for assumed scattering in r²SCAN, PBEsol, LAK, HSE06 and r²SCAN with spin–orbit coupling, at 295 K, and any bands' parts of them, come instead from further runs, in which our own code summed the weak-field limit of Chambers's formula over the sheets' triangles, with no orbits. Those sheets were cut at the usual accuracy, though in LAK and r²SCAN with spin–orbit coupling without the program's optional refinement.", "definitions": "The Hall tensor R is that of E = (R B) × J, and is negative for electrons. Its mean is a third of its trace. The Hall density is 1/|eR|, from that mean, and counts the carriers only for a single round pocket. ρλ is the resistivity times an equal path, and its mean is that of the mean conductivity. The Hall mobility is the size of the mean R over the mean resistivity, so in an anisotropic metal it mixes directions. It's left out where the anisotropy is extreme, or puts it above the mobility for every choice of axes. The ballistic conductance is per area of the named plane. x lies along a, y in the plane of a and b, and z at right angles to both.", "tests": "Our tests, as shares of a Hall tensor's largest component (or of 0.5e-10 m³/C, if that is more), for assumed scattering: in the main method, finer meshes and sheets moved about 4,000 metals' tensors at 0 K by a median 0.3%, about one in 100 by over 10%, and the worst by 56%. Our own sum over the triangles stands in for the orbits where the usual sheets failed, where ρλ differs over tenfold between directions, or where the tensors at 0 and 295 K lie very far apart. In PBEsol, VASP with BoltzTraP2 repeated 131 cells of up to 8 atoms within a median 2.5% for equal paths and 5% for equal times, though a tenth were over about 20% off, and the worst 73%. The finer settings moved the mean transverse magnetoresistance at 100 T nm by a median 0.3% of itself and up to 20%, where it's over 0.001%. HSE06's k-mesh is twice as coarse as the others', and neither it nor the phonons' meshes were tested.", "lab_check": "Our Hall coefficients missed their lab check, which was fixed beforehand for equal paths. In 15 nonmagnetic compounds at room temperature, two of them silicides and none an aluminide, the main method's differed from the measured ones by a median 59%, with one sign wrong, and 5 of 14 elements' signs were wrong too. For equal times the compounds' differed by 57%, with no sign wrong. With the phonons' own scattering they differed by 39%, with no sign wrong, in the 14 that gave a value. Most of the measurements are of films or were read off figures, and three doubtful ones were left out. Other studies of three of our worst misses, which we looked for only afterwards, differ from those used by up to tenfold and lie nearer to ours, so these figures may overstate our errors up to twofold.", "series": ["Crystals in P6_3/mcm with 2 C, 6 Ge and 4+6 X in the primitive cell: Hall coefficients"], "doubts": ["Some of these results are doubtful; see the notes after them."], "with_the_phonons'_scattering": "Its phonons weren't calculated, so its stability is unchecked too.", "Hall_coefficient_at_295_K_for_assumed_scattering_1e-10_m3_C": {"r²SCAN": {"equal_mean_free_paths": {"field along a": 8.34, "field along c": -39.2, "mean": -7.5}, "equal_relaxation_times": {"field along a": 7.63, "field along c": -58.6, "mean": -14.4}}, "PBEsol": {"equal_mean_free_paths": {"field along a": 9.61, "field along c": -18.6, "mean": 0.206}, "equal_relaxation_times": {"field along a": 9.91, "field along c": -6.75, "mean": 4.36}}, "LAK": {"equal_mean_free_paths": {"field along a": 8.78, "field along c": -35.7, "mean": -6.06}, "equal_relaxation_times": {"field along a": 7.51, "field along c": -50.8, "mean": -11.9}}, "HSE06": {"equal_mean_free_paths": {"field along a": 9.58, "field along c": -27.4, "mean": -2.75}, "equal_relaxation_times": {"field along a": 6.72, "field along c": -47.1, "mean": -11.2}}, "r²SCAN with spin–orbit coupling": {"equal_mean_free_paths": {"field along a": 8.59, "field along c": -37.3, "mean": -6.72}, "equal_relaxation_times": {"field along a": 7.65, "field along c": -54.5, "mean": -13.1}}}, "its_mean_for_equal_paths": {"sign": "The methods disagree on its sign.", "range_across_methods_1e-10_m3_C": 7.71, "as_percent_of_their_mean_size": 170.0}, "from_that_mean": {"r²SCAN": {"sign": "as of electrons", "Hall_density_1e22_per_cm3": 0.832, "Hall_density_per_atom": 0.188, "Hall_mobility_for_each_nm_of_path_cm2_V_s": 2.39}, "LAK": {"sign": "as of electrons", "Hall_density_1e22_per_cm3": 1.03, "Hall_density_per_atom": 0.232, "Hall_mobility_for_each_nm_of_path_cm2_V_s": 1.93}, "HSE06": {"sign": "as of electrons", "Hall_density_1e22_per_cm3": 2.27, "Hall_density_per_atom": 0.512, "Hall_mobility_for_each_nm_of_path_cm2_V_s": 0.844}, "r²SCAN with spin–orbit coupling": {"sign": "as of electrons", "Hall_density_1e22_per_cm3": 0.929, "Hall_density_per_atom": 0.21, "Hall_mobility_for_each_nm_of_path_cm2_V_s": 2.13}}, "by_band_in_r²SCAN_for_equal_paths": {"about": "The bands near the Fermi level, upwards in energy, but for those with next to no part. Two that a screw axis sticks together on a face of the zone count as one.", "bands": [{"percent_of_the_conductivity": 6.6, "part_of_the_mean_Hall_coefficient_1e-10_m3_C": 4.88}, {"percent_of_the_conductivity": 93.4, "part_of_the_mean_Hall_coefficient_1e-10_m3_C": -12.4}]}, "magnetoresistance": {"about": "The rise of the resistivity in a field, in % and to no finer than 0.001, for equal paths. It depends only on the field times the path. A mean is over fields and currents along x, y and z. These values have no lab check.", "transverse_mean": {"r²SCAN": {"100 T nm": 3.0, "1000 T nm": 68.0}, "PBEsol": {"100 T nm": 3.3, "1000 T nm": 61.0}, "LAK": {"100 T nm": 2.8, "1000 T nm": 70.0}, "HSE06": {"100 T nm": 2.9, "1000 T nm": 75.0}, "r²SCAN with spin–orbit coupling": {"100 T nm": 2.9, "1000 T nm": 69.0}}, "longitudinal_mean": {"r²SCAN": {"100 T nm": 1.5, "1000 T nm": 26.0}, "PBEsol": {"100 T nm": 1.6, "1000 T nm": 23.0}, "LAK": {"100 T nm": 1.5, "1000 T nm": 26.0}, "HSE06": {"100 T nm": 1.6, "1000 T nm": 28.0}, "r²SCAN with spin–orbit coupling": {"100 T nm": 1.5, "1000 T nm": 26.0}}, "in_r²SCAN_at_100_T_nm": {"field along x": {"current along x": 2.2, "current along y": 4.6, "current along z": 1.9}, "field along y": {"current along x": 4.6, "current along y": 2.1, "current along z": 1.9}, "field along z": {"current along x": 2.4, "current along y": 2.4, "current along z": 0.24}}}, "Fermi_surface": {"r²SCAN": {"rho_lambda_1e-16_ohm_m2": {"along a": 71.9, "along c": 14.8, "mean": 31.4}, "mean_speed_1e5_m_s": 2.26, "ballistic_conductance_1e15_S_m2": {"(0001)": 0.381, "(10-10)": 0.136, "(11-20)": 0.135, "(10-11)": 0.305}}, "PBEsol": {"rho_lambda_1e-16_ohm_m2": {"along a": 58.1, "along c": 13.1, "mean": 27.0}, "mean_speed_1e5_m_s": 2.16, "ballistic_conductance_1e15_S_m2": {"(0001)": 0.435, "(10-10)": 0.165, "(11-20)": 0.165, "(10-11)": 0.349}}, "LAK": {"rho_lambda_1e-16_ohm_m2": {"along a": 73.1, "along c": 14.6, "mean": 31.3}, "mean_speed_1e5_m_s": 2.38, "ballistic_conductance_1e15_S_m2": {"(0001)": 0.383, "(10-10)": 0.134, "(11-20)": 0.134, "(10-11)": 0.306}}, "HSE06": {"rho_lambda_1e-16_ohm_m2": {"along a": 73.0, "along c": 15.5, "mean": 32.6}, "mean_speed_1e5_m_s": 2.73, "ballistic_conductance_1e15_S_m2": {"(0001)": 0.364, "(10-10)": 0.132, "(11-20)": 0.132, "(10-11)": 0.293}}, "r²SCAN with spin–orbit coupling": {"rho_lambda_1e-16_ohm_m2": {"along a": 72.8, "along c": 14.8, "mean": 31.6}, "mean_speed_1e5_m_s": 2.25, "ballistic_conductance_1e15_S_m2": {"(0001)": 0.379, "(10-10)": 0.134, "(11-20)": 0.134, "(10-11)": 0.303}}}, "at_0_K": {"Hall_coefficient_1e-10_m3_C": {"r²SCAN": {"equal_mean_free_paths": {"field along a": 9.38, "field along c": -44.6, "mean": -8.61}, "equal_relaxation_times": {"field along a": 8.65, "field along c": -95.6, "mean": -26.1}}}, "largest_change_of_a_component_with_finer_meshes_and_sheets_in_r²SCAN": {"equal_mean_free_paths": {"1e-10_m3_C": 0.035, "percent_of_the_largest_component": 0.1}, "equal_relaxation_times": {"1e-10_m3_C": 0.068, "percent_of_the_largest_component": 0.1}}}, "copper_calculated_likewise": {"Hall_coefficient_at_295_K_1e-10_m3_C": {"with_the_phonons'_scattering": {"r²SCAN": -0.399, "PBEsol": -0.389, "RPBE": -0.477}, "equal_mean_free_paths": {"r²SCAN": -0.357, "PBEsol": -0.358, "LAK": -0.35, "HSE06": -0.375}, "equal_relaxation_times": {"r²SCAN": -0.452, "PBEsol": -0.453, "LAK": -0.444, "HSE06": -0.472}}, "transverse_magnetoresistance_at_100_T_nm_percent": {"r²SCAN": 0.027, "PBEsol": 0.027, "LAK": 0.027, "HSE06": 0.028}}, "structure_in_r²SCAN": {"conventional_cell": {"lengths_A": [8.4819, 8.4819, 6.5174], "angles_deg": [90.0, 90.0, 120.0]}, "primitive_vectors_A": [[8.4819, 0.0, 0.0], [-4.2409, 7.3455, 0.0], [0.0, 0.0, 6.5174]], "fractional_sites": [["Y", 0.3333, 0.6667, 0.0], ["Y", 0.6667, 0.3333, 0.5], ["Y", 0.6667, 0.3333, 0.0], ["Y", 0.3333, 0.6667, 0.5], ["Y", 0.2205, 0.0, 0.25], ["Y", 0.0, 0.2205, 0.25], ["Y", 0.7795, 0.7795, 0.25], ["Y", 0.7795, 0.0, 0.75], ["Y", 0.0, 0.7795, 0.75], ["Y", 0.2205, 0.2205, 0.75], ["Ge", 0.5893, 0.0, 0.25], ["Ge", 0.0, 0.5893, 0.25], ["Ge", 0.4107, 0.4107, 0.25], ["Ge", 0.4107, 0.0, 0.75], ["Ge", 0.0, 0.4107, 0.75], ["Ge", 0.5893, 0.5893, 0.75], ["C", 0.0, 0.0, 0.0], ["C", 0.0, 0.0, 0.5]]}, "notes_on_the_results": {"doubts": ["In HSE06 the program warned of a possible lower state, with a gap or unpaired spins, though true metals can get that warning too. None was searched for.", "In r²SCAN its ρλ differs 4.9-fold between directions, so a polycrystal's Hall coefficient can lie far from this mean."]}, "run_times": ["r²SCAN relaxation of the crystal, with a search for lower electronic states, in our DFT code (18 atoms): 96 s on 32 vCPUs (AMD EPYC).", "r²SCAN Fermi sheets at 295 K, with their orbits in a magnetic field, in our DFT code, in which at least one calculation stopped for want of memory: 410 s on 16 vCPUs (Intel Xeon).", "r²SCAN Fermi sheets at 295 K, with their orbits in a magnetic field, in our DFT code (18 atoms): 311 s on 16 vCPUs (Intel Xeon).", "r²SCAN Fermi sheets at 0 K, with their orbits in a magnetic field, in our DFT code, 2 runs (18 atoms): 25 to 301 s each on 16 vCPUs (AMD EPYC, Intel Xeon).", "PBEsol Fermi sheets at 295 K, with their orbits in a magnetic field, in our DFT code, in which at least one calculation stopped for want of memory: 239 s on 16 vCPUs (Intel Xeon).", "PBEsol Fermi sheets at 295 K, with their orbits in a magnetic field, in our DFT code (18 atoms): 44 s on 16 vCPUs (Intel Xeon).", "LAK Fermi sheets at 295 K, with their orbits in a magnetic field, in our DFT code, in which at least one calculation stopped for want of memory: 451 s on 16 vCPUs (Intel Xeon).", "LAK Fermi sheets at 295 K, with their orbits in a magnetic field, in our DFT code (18 atoms): 78 s on 16 vCPUs (Intel Xeon).", "HSE06 Fermi sheets at 295 K, with their orbits in a magnetic field, in our DFT code, in which at least one calculation stopped for want of memory: 242 s on 16 vCPUs (Intel Xeon).", "HSE06 Fermi sheets at 295 K, with their orbits in a magnetic field, in our DFT code (18 atoms): 54 s on 16 vCPUs (Intel Xeon).", "r²SCAN with spin–orbit coupling Fermi sheets at 295 K, with their orbits in a magnetic field, in our DFT code, in which at least one calculation stopped for want of memory: 141 s on 16 vCPUs (AMD EPYC).", "r²SCAN with spin–orbit coupling Fermi sheets at 295 K, with their orbits in a magnetic field, in our DFT code (18 atoms): 127 s on 16 vCPUs (Intel Xeon).", "r²SCAN Fermi sheets at 295 K, for the sum over their triangles, in our DFT code (18 atoms): 210 s on 16 vCPUs (Intel Xeon).", "PBEsol Fermi sheets at 295 K, for the sum over their triangles, in our DFT code, 2 runs (18 atoms): 34 to 274 s each on 16 vCPUs (AMD EPYC, Intel Xeon).", "LAK Fermi sheets at 295 K, for the sum over their triangles, in our DFT code (18 atoms): 91 s on 16 vCPUs (Intel Xeon).", "HSE06 Fermi sheets at 295 K, for the sum over their triangles, in our DFT code (18 atoms): 1,023 s on 16 vCPUs (Intel Xeon).", "r²SCAN with spin–orbit coupling Fermi sheets at 295 K, for the sum over their triangles, in our DFT code, in which at least one calculation stopped for want of memory: 232 s on 16 vCPUs (Intel Xeon).", "r²SCAN with spin–orbit coupling Fermi sheets at 295 K, for the sum over their triangles, in our DFT code (18 atoms): 115 s on 32 vCPUs (AMD EPYC)."]}